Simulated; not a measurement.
{"material": "amorphous In₅₇Hf₂₄Zn₁₂Ga₇ oxide", "family": "amorphous oxide semiconductors", "design": {"base": "In", "second": "Zn", "second_percent": 12, "third": "Ga", "third_percent": 7, "fourth": "Hf", "fourth_percent": 24}, "nominal_atomic_percent": {"Ga": 2.73, "Hf": 9.38, "In": 22.27, "O": 60.94, "Zn": 4.69}, "method": "One cell of this glass, which learned potentials quenched from the melt and DFT then relaxed. One cell's values scatter about the glass's. Springs kept the hot anions from pairing. So fast a quench leaves more disorder than a real glass has, and the composition may really crystallise or unmix. VASP then calculated the cells in r²SCAN+rVV10 at one k-point, without spin. A cell counts as relaxed if no force is over 0.15 eV/Å. A learned potential proposes how the ions follow a strain or a field, and directions in which it slides are pinned. That can leave one cell's modulus a fifth too high. The moduli are Voigt's averages, an upper bound. Neighbours are counted within 1.32 times the cation's usual distance to its three nearest anions, and their means are over the cations. The mean bond length averages each kind of bond's median. The formation energy is from the elements' crystals and molecules, whose runs had their own cutoff and k-meshes, with no correction. The electrons' responses are plain r²SCAN's. The spectrum is of independent electrons on a finer mesh, with the empty bands raised by HSE06's shift. Tauc's line is fitted where α is 30,000 to 200,000 per cm, and no gap is given where it ends well below the cells' lowest transitions. The index is at 633 nm, from ε∞ in a finite field, with that spectrum's dispersion.", "check_against_measurements": {"summary": "Against measurements on dense films and bulk glasses of oxides and oxynitrides, this method's mean error, and its root-mean-square error in a change, were: density 1% low and 5% (45 cases); Young's modulus 18% low and 21% (29 cases); index 1% high and 3% (34 cases); dielectric constant κ 3% low and 37% (76 cases); Tauc gap 13% low and 23% (31 cases, and 1 with no value). Over amorphous materials of all sorts, they were 1% high and 2% for 50 bond lengths, and 1% high and 13% for 53 coordination numbers. No formation energy or thermal conductivity was compared.", "properties": {"density": {"bar": "met", "least_change_taken_as_resolved": "12%"}, "Young's modulus": {"bar": "missed, with an error in a change of 21% (23% among films), against a bar of 11% and 64% for predicting no change", "least_change_taken_as_resolved": "26%"}, "refractive index": {"bar": "missed, with an error in a change of 4.1% among films, against a bar of 3.5% and 19% for predicting no change", "least_change_taken_as_resolved": "7%"}, "dielectric constant κ": {"bar": "missed, with an error in a change of 37% (45% among films), against a bar of 15% and 90% for predicting no change", "least_change_taken_as_resolved": "57%"}, "mean bond length": {"bar": "missed, with an error in a change of 2.7% among films, against a bar of 2% and 22% for predicting no change", "least_change_taken_as_resolved": "4%"}, "mean coordination number": {"bar": "missed, with an error in a change of 13% (15% among films), against a bar of 10% and 69% for predicting no change", "least_change_taken_as_resolved": "17%"}}}, "atoms_in_the_cell": {"Ga": 3, "Hf": 9, "In": 21, "O": 59, "Zn": 5}, "density_g_per_cm3": 7.109, "youngs_modulus_gpa": 116.293, "mean_coordination": 5.395, "mean_bond_length_angstrom": 2.103, "formation_energy_ev_per_atom": -2.279, "bulk_modulus_gpa": 112.797, "shear_modulus_gpa": 43.779, "failures": [], "structure_from_the_learned_potential": {"cubic_cell_side_angstrom": 10.889, "positions_angstrom": {"Ga": [[5.659, 7.171, 0.137], [5.318, 7.862, 4.233], [8.758, 8.272, 4.104]], "Hf": [[3.062, 5.571, 4.857], [8.197, 9.022, 9.042], [4.161, 4.018, 10.283], [9.086, 3.91, 0.21], [7.493, 6.478, 6.502], [0.597, 9.092, 10.31], [8.323, 0.491, 5.98], [0.949, 5.838, 0.227], [2.37, 8.957, 5.155]], "In": [[4.809, 5.837, 7.921], [0.658, 3.483, 3.052], [7.375, 3.465, 8.29], [0.784, 0.068, 7.809], [2.857, 8.78, 1.962], [6.0, 4.832, 2.57], [3.837, 9.917, 10.082], [6.23, 10.535, 2.791], [1.726, 7.081, 7.944], [0.116, 0.217, 3.963], [9.778, 5.672, 8.676], [0.979, 1.309, 0.705], [8.864, 10.511, 1.171], [3.844, 1.908, 1.512], [5.584, 2.98, 5.655], [8.499, 7.339, 1.221], [10.234, 4.953, 5.571], [1.615, 3.724, 8.594], [2.488, 1.872, 5.676], [8.323, 2.659, 3.08], [5.466, 10.27, 6.652]], "O": [[9.312, 6.901, 5.47], [1.301, 7.758, 0.891], [9.552, 9.671, 5.14], [9.862, 7.477, 2.862], [0.189, 0.36, 9.916], [9.54, 8.818, 10.873], [5.211, 5.721, 9.975], [8.059, 4.971, 9.599], [4.569, 3.868, 1.382], [6.055, 7.422, 7.491], [7.177, 2.033, 6.754], [2.761, 2.466, 10.556], [9.082, 1.169, 4.263], [1.977, 1.859, 7.774], [7.477, 9.987, 7.377], [5.052, 0.375, 0.935], [1.695, 10.707, 5.959], [6.422, 3.245, 3.838], [1.453, 5.118, 1.975], [5.638, 2.679, 9.627], [10.325, 2.712, 1.387], [2.51, 5.348, 9.876], [8.73, 4.735, 6.986], [8.703, 7.344, 7.927], [2.063, 1.934, 2.414], [3.786, 3.846, 8.177], [0.74, 2.123, 4.692], [10.71, 10.83, 1.9], [7.126, 8.027, 10.392], [2.112, 9.093, 8.82], [3.581, 3.651, 5.043], [8.412, 2.426, 9.861], [3.232, 6.357, 6.675], [6.185, 4.738, 6.777], [7.907, 10.777, 10.133], [0.048, 4.186, 9.922], [7.657, 3.967, 1.544], [1.141, 5.154, 4.539], [7.052, 7.641, 4.786], [4.156, 8.196, 0.268], [4.424, 1.324, 6.28], [0.607, 5.202, 7.394], [1.023, 7.999, 6.228], [7.474, 1.09, 1.794], [6.566, 10.815, 4.867], [7.883, 9.165, 2.509], [2.468, 7.354, 3.768], [9.812, 0.993, 7.271], [4.755, 10.844, 8.569], [4.778, 9.026, 2.926], [4.333, 8.835, 5.607], [1.86, 9.905, 3.499], [9.802, 5.821, 0.602], [2.202, 10.258, 0.459], [4.868, 6.052, 4.029], [9.65, 4.117, 3.787], [6.519, 6.623, 1.688], [10.236, 9.393, 8.395], [0.337, 7.104, 9.472]], "Zn": [[0.649, 6.635, 3.118], [6.661, 1.367, 10.749], [10.058, 8.425, 6.633], [9.308, 0.942, 9.131], [4.163, 1.807, 8.29]]}}, "structure_relaxed_by_dft": {"cubic_cell_side_angstrom": 10.869, "positions_angstrom": {"Ga": [[5.645, 7.165, 0.144], [5.308, 7.845, 4.212], [8.747, 8.256, 4.098]], "Hf": [[3.057, 5.547, 4.842], [8.181, 9.008, 9.016], [4.156, 4.014, 10.26], [9.075, 3.906, 0.218], [7.475, 6.464, 6.49], [0.582, 9.096, 10.304], [8.311, 0.493, 5.958], [0.953, 5.838, 0.228], [2.363, 8.935, 5.144]], "In": [[4.799, 5.831, 7.905], [0.656, 3.479, 3.061], [7.349, 3.466, 8.28], [0.793, 0.052, 7.797], [2.852, 8.775, 1.959], [5.985, 4.825, 2.567], [3.831, 9.921, 10.073], [6.223, 10.52, 2.789], [1.737, 7.069, 7.942], [0.113, 0.205, 3.945], [9.76, 5.666, 8.67], [0.983, 1.324, 0.699], [8.848, 10.51, 1.162], [3.846, 1.901, 1.517], [5.568, 2.965, 5.65], [8.482, 7.329, 1.224], [10.219, 4.928, 5.578], [1.613, 3.702, 8.578], [2.48, 1.852, 5.65], [8.295, 2.653, 3.074], [5.46, 10.23, 6.641]], "O": [[9.3, 6.876, 5.465], [1.291, 7.753, 0.898], [9.543, 9.654, 5.138], [9.854, 7.461, 2.855], [0.18, 0.368, 9.897], [9.516, 8.802, 10.858], [5.212, 5.709, 9.958], [8.039, 4.971, 9.599], [4.555, 3.861, 1.379], [6.039, 7.428, 7.472], [7.166, 2.031, 6.741], [2.747, 2.469, 10.541], [9.059, 1.142, 4.222], [1.985, 1.84, 7.757], [7.476, 9.968, 7.35], [5.026, 0.357, 0.91], [1.694, 10.68, 5.942], [6.385, 3.218, 3.822], [1.469, 5.105, 1.971], [5.625, 2.674, 9.602], [10.307, 2.706, 1.399], [2.511, 5.348, 9.844], [8.705, 4.721, 6.988], [8.683, 7.328, 7.919], [2.068, 1.935, 2.424], [3.784, 3.833, 8.155], [0.72, 2.116, 4.692], [10.704, 10.798, 1.875], [7.115, 8.017, 10.378], [2.106, 9.1, 8.807], [3.569, 3.63, 5.028], [8.393, 2.43, 9.851], [3.225, 6.339, 6.657], [6.169, 4.736, 6.75], [7.892, 10.761, 10.1], [0.058, 4.175, 9.918], [7.646, 3.982, 1.556], [1.133, 5.139, 4.532], [7.041, 7.62, 4.78], [4.131, 8.18, 0.264], [4.413, 1.299, 6.252], [0.61, 5.182, 7.388], [1.023, 7.978, 6.228], [7.442, 1.095, 1.778], [6.553, 10.795, 4.86], [7.875, 9.158, 2.512], [2.469, 7.337, 3.757], [9.811, 0.987, 7.243], [4.764, 10.818, 8.555], [4.774, 9.022, 2.909], [4.322, 8.805, 5.593], [1.858, 9.895, 3.488], [9.791, 5.813, 0.601], [2.194, 10.257, 0.46], [4.859, 6.029, 4.018], [9.613, 4.106, 3.797], [6.5, 6.628, 1.707], [10.218, 9.372, 8.397], [0.336, 7.1, 9.457]], "Zn": [[0.654, 6.624, 3.113], [6.638, 1.357, 10.717], [10.044, 8.401, 6.629], [9.283, 0.955, 9.098], [4.155, 1.797, 8.257]]}}, "run_times": ["melt and quench on the learned potential PET-MAD-S 1.6 (with VASP's single points, to correct its pressure), 6 runs (97 to 103 atoms): 3,761 to 6,266 s each on 16 vCPUs (AMD EPYC).", "r²SCAN+rVV10 relaxation in VASP, 6 runs (97 to 103 atoms): 942 to 6,885 s each on 16 vCPUs (AMD EPYC).", "r²SCAN response to a field in VASP, 4 runs (100 to 103 atoms): 2,372 to 2,943 s each on 16 vCPUs (AMD EPYC).", "r²SCAN+rVV10 force constants in VASP, 4 runs (100 to 103 atoms): 1,282 to 2,554 s each on 16 vCPUs (AMD EPYC, Intel Xeon).", "r²SCAN+rVV10 elastic constants in VASP, 6 runs (97 to 103 atoms): 2,582 to 7,726 s each on 16 vCPUs (AMD EPYC, Intel Xeon).", "HSE06 levels in VASP, 4 runs (100 to 103 atoms): 216 to 394 s each on 16 vCPUs (AMD EPYC, Intel Xeon).", "r²SCAN optical spectrum in VASP, 4 runs (100 to 103 atoms): 1,383 to 3,181 s each on 16 vCPUs (AMD EPYC)."]}